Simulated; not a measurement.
{"formula": "YTi4N6", "space_group": "Cmcm", "property": "surface energy and work function", "of": {"face": "(1 3 0)", "termination": "half a plane of YN, with N at 0.30 Å beneath it as cut"}, "method": {"name": "r²SCAN on a slab", "program": "dft", "known_error": "In our r²SCAN tests, work functions were 0.2 eV too low on average and up to 0.7 (37 faces of 16 crystals), and five elements' mean surface energies within 21% of measurement; compounds' are untested."}, "notes": ["The surface stress is rough: in our test on one face of a metal, it went from 0.8 to 1.9 N/m with the mesh and the thickness.", "The cut leaves half of one plane on each side, and a face that ends in a whole plane can have very different values.", "The slab is bare and stoichiometric. A learned potential (PET-OMat) chose its cut and starting positions, from which r²SCAN relaxed it. A reconstruction may have been missed, and no other thickness was tried."], "structure": {"cell": {"a": 3.016, "b": 9.947, "c": 15.403}, "sites": [["Y", "4c", 0, 0.1511, 0.25], ["Ti", "8f", 0, 0.1072, 0.6338], ["Ti", "8f", 0, 0.3706, 0.5488], ["N", "4a", 0, 0, 0], ["N", "4c", 0, 0.8276, 0.25], ["N", "8f", 0, 0.2679, 0.0837], ["N", "8f", 0, 0.4659, 0.6556]], "relaxed_in": "r²SCAN", "starting_structure": "a calculated one from the Alexandria database", "slab": {"atoms": 110, "thickness_A": 11.2, "surface_cell": {"a": 6.72, "b": 15.4, "gamma": 90.0}}}, "values": {"surface_energy_J_per_m2": 1.39, "work_function_eV": 2.88, "tensile_surface_stress_averaged_over_directions_N_per_m": 2.9, "outer_atoms_move_out_from_slab_middle_A": {"N": 0.06, "Y": -0.03}}, "ground_state": {"method": "r²SCAN", "program": "dft", "energy_above_hull_meV_per_atom": 0, "magnetic_order": "none"}, "notes_on_the_results": {"notes": ["The cut breaks 23.2 Ti–Ti (2.93 to 3.21 Å), 15.5 Ti–N (2.09 to 2.12 Å), 11.6 Y–Ti (3.13 to 3.45 Å), 5.8 Y–N (2.31 to 2.40 Å) and 1.9 Y–Y (3.02 Å) bonds per nm², for the two new faces together."]}, "run_times": {"this_property": ["The learned potential PET-OMat, first guess at the structure, which DFT may not use (22 atoms): 11 s on 4 vCPUs (AMD EPYC).", "The learned potential PET-OMat, screening and relaxations of candidate slabs, 5 runs: from 21 s (at most 112 atoms) to 6.2 min (at most 112 atoms, 14 faces) on 16 vCPUs (AMD EPYC), summing to 13 min.", "r²SCAN relaxation in a fixed cell, 3 runs (cell with vacuum): from 32 s (22 atoms, 84 k-points, 5 steps) to 2.0 min (110 atoms, 18 k-points, 7 steps) on 16 vCPUs (AMD EPYC), summing to 4.1 min.", "r²SCAN single point, 6 runs: from 37 s (22 atoms, 990 k-points) to 2.4 min (110 atoms, 36 k-points, cell with vacuum) on 16 vCPUs, summing to 8.8 min.", "Together these used 7.0 vCPU-hours.", "These runs were for 3 cuts of its faces together."]}}